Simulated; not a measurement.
{"formula": "Sr2Pt2ZnAl", "space_group": "Ibam", "property": "orbital make-up of the electronic states", "method": {"name": "r²SCAN, with Löwdin's projections of the states", "program": "our DFT code", "known_error": "In our tests on 61 crystals, our DFT code and VASP agreed within 0.05 eV on a centre and 1 point on a share nine times in ten, but another choice of orbitals often changes a share by 10 to 60% of itself, and typically moves a centre by 0.1 eV, or by 0.3 for an early metal's d and 0.7 for a metal's p."}, "notes": ["Our DFT code projects the states on free atoms' orbitals, made orthogonal by Löwdin's method, and our own script averages over energy, so counts and shares are approximate.", "A shell's centre is the mean energy of the middle 80% of its filled states, over all its element's atoms, and its marks are the means around their 10% and 90% points. Its count includes its share of the bonds, so a formally empty shell has one too.", "In our tests against measurement (in arXiv:1505.05245 and arXiv:2007.11150), r²SCAN put the d states of Zn and Cd 1.6 to 3.2 eV too high.", "Energies are from the Fermi level, and states are counted down to −12 eV, or −17 for Zn 3d and Al 3p. A shell may have gaps between its marks, so its centre is a mean and needn't be a level. Weight in a distant band can pull a mark far out, and the centre too.", "Densities of states are of both spins, and are converged to about 5%, except beside narrow peaks and in dips. Those at the Fermi level are averaged over about 0.1 eV, so beside a steep edge they take in its tail.", "The rest of the states lies in shells that aren't named, such as most elements' outer s, or in no orbital, as between the atoms. Most metals' empty p shells aren't projected on, so their neighbours' counts and shares take in part of that weight.", "The empty d shell of Sr is projected on for the shares, and not for the counts.", "The d shell of Sr is wide enough to take in part of the neighbours' states, so its weight at the Fermi level can be too high.", "These states are calculated without spin–orbit coupling, which would split Pt 5d."], "structure": {"cell": {"a": 6.186, "b": 14.471, "c": 6.206}, "sites": [["Sr", "8j", 0.2425, 0.1706, 0], ["Pt", "8j", 0.2365, 0.4074, 0], ["Zn", "4a", 0, 0, 0.25], ["Al", "4b", 0.5, 0, 0.25]], "relaxed_in": "r²SCAN", "starting_structure": "a calculated one from the Alexandria database"}, "values": {"filled_shells": {"Pt 5d": {"electrons_per_atom": 9.4, "centre_eV": -3.34, "lower_mark_eV": -4.6, "upper_mark_eV": -2.5}, "Zn 3d": {"electrons_per_atom": 10.0, "centre_eV": -7.39, "lower_mark_eV": -7.6, "upper_mark_eV": -6.9}, "Al 3p": {"electrons_per_atom": 2.3, "centre_eV": -3.72, "lower_mark_eV": -6.8, "upper_mark_eV": -0.3}}, "states_at_the_fermi_level_per_eV_per_atom": 0.44, "mean_states_per_eV_per_atom_in_ranges_from_the_fermi_level": {"−1.5 to 0 eV": 0.35, "−0.3 to 0 eV": 0.41, "0 to 0.3 eV": 0.49, "0 to 1.5 eV": 0.53}, "shares_at_the_fermi_level_percent": {"Sr 4d": 30, "Al 3p": 24, "Pt 5d": 15, "the rest": 31}, "states_at_the_fermi_level_per_eV_per_atom_of_its_element": {"Sr 4d": 0.4, "Pt 5d": 0.2, "Zn 3d": 0.007, "Al 3p": 0.63}}, "ground_state": {"method": "r²SCAN", "program": "our DFT code", "energy_above_hull_meV_per_atom": 14, "magnetic_order": "none"}, "notes_on_the_results": {"notes": ["Within 1.5 eV of the Fermi level the density of states, per eV and atom and averaged over about 0.1 eV, is highest (0.69) at +0.70 eV. Within 1.5 eV of the Fermi level it is lowest (0.20) at −0.95 eV."]}, "run_times": {"this_property": ["Our DFT code, r²SCAN single point with density of states, 2 runs (12 atoms, 6×6×6 k-mesh, 12×12×12 k-mesh for the density of states): 35 to 43 s each on 16 vCPUs (AMD EPYC).", "Of these, the runs added for the analysis of the shells (methods run: r²SCAN) used 11 vCPU-minutes.", "Of these, the runs added for the analysis of the Fermi level (methods run: r²SCAN) used 9.3 vCPU-minutes.", "A calculation may also rest on runs that weren't added for it."]}}